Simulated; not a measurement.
{"film": "amorphous Ga–Zn oxide (Ga:Zn = 1:2)", "defect": "none", "method": "Plane-wave PAW DFT in VASP 6.6.1, with the potentials In_d, Ga_d_GW, Zn, O and H, at 450 eV, in a periodic amorphous cell of about 72 metal atoms, made self-consistent at the one k-point (¼, ¼, ¼). Each run begins with a rough one in PBEsol, which in a charged cell gives a BRMIX warning, as it starts from neutral atoms. Every run is a single point at a structure that r²SCAN relaxed in our DFT code, in a cell that a learned potential had quenched. r²SCAN and LAK are meta-GGAs, and HSE06 is a screened hybrid. A quadrupole coupling, as NMR sees it, is C_Q = eQV_zz/h, where V_zz is the largest principal value in size of the electric field gradient at the nucleus, with the atoms at rest and no spin. η is that tensor's asymmetry, from 0 to 1, and near 1 the sign of C_Q means little. Q is 2.85783 for ²H, −25.58 for ¹⁷O, 772 for ¹¹⁵In, 107 for ⁷¹Ga and 122 for ⁶⁷Zn, in mb (Pyykkö, Mol. Phys. 116, 1328, 2018), the last good to 8%. The cores are frozen, so their polarisation is left out. Semicore r²SCAN frees the s and p shells under the metals' d shells, with their _sv_GW potentials at 520 eV. In, Ga and Zn count as bonded to O within 2.65, 2.35 and 2.5 Å, and to H within 2.45, 2.2 and 2.25, and H to O within 1.3.", "film's_making": "The film is modelled by 7 cubic, periodic and stoichiometric cells of 156 atoms, with no surface and no hydrogen of their own. A learned potential cooled each from a melt, at 30 K/ps from 1,900 to 700 K, at no pressure. Most compositions were cooled more slowly, but those like this one then tend to crystallise. 1 more of this film's cells was dropped for beginning to crystallise. r²SCAN relaxed the cells to zero pressure, though a cube keeps a shear stress of about 1 GPa, and aged them: it put a vacancy (neutral, and +2) or a proton at each O, or a hydride beside each metal atom, relaxed, undid that and relaxed again, and kept any form that was over 0.04 eV lower with no O–O or metal–metal bond. A wider search can still find lower ones. A sputtered or ALD film isn't made so, and its structure may differ.", "known_errors": "Against PySCF's r²SCAN with all electrons in 11 small molecules, the gradients at In, Ga and Zn were on average 10 to 12% too small with the usual potentials, and 2 to 4% with semicore ones, which free the next s and p shells. With either they were about 4% too small at O, and 3% too large at H. In four cells of amorphous InGaZnO₄, semicore potentials raised In's by 10%, Ga's by 9% and Zn's by 4%. No value here is corrected for that. In five defects' cells with the usual potentials, a cutoff of 600 eV or four k-points moved an element's in r²SCAN by under 1% on average. No larger cell was tried, and no second code has repeated a film.", "lab_check": "Against seven measured couplings of Zn, Ga and O in crystalline oxides and hydroxides, r²SCAN's median miss was 20%, which misses our bar of 15%, LAK's 20% and HSE06's 18%. r²SCAN's were 20 to 26% too small at three Ga, 43% at the one Zn, and up to 17% too large at three O. With semicore potentials, which we tried afterwards, its median miss was 18%. We found none at In or H, or in a film.", "summary_of": "Quadrupole couplings", "density_g/cm³": 5.14, "cells": 7, "the mean size of ¹⁷O's C_Q over a cell's atoms, in MHz": {"values": 7, "mean": {"r²SCAN": 3.67, "LAK": 3.44, "HSE06": 3.81, "semicore r²SCAN": 3.67}, "standard_deviation": {"r²SCAN": 0.09, "LAK": 0.09, "HSE06": 0.09, "semicore r²SCAN": 0.09}, "least": {"r²SCAN": 3.6, "LAK": 3.37, "HSE06": 3.74, "semicore r²SCAN": 3.6}, "most": {"r²SCAN": 3.87, "LAK": 3.63, "HSE06": 4.01, "semicore r²SCAN": 3.87}}, "the mean size of ⁶⁷Zn's C_Q over a cell's atoms, in MHz": {"values": 7, "mean": {"r²SCAN": 23.2, "LAK": 23.6, "HSE06": 23.8, "semicore r²SCAN": 24.0}, "standard_deviation": {"r²SCAN": 2.0, "LAK": 2.0, "HSE06": 2.0, "semicore r²SCAN": 2.0}, "least": {"r²SCAN": 21.5, "LAK": 21.9, "HSE06": 22.1, "semicore r²SCAN": 22.2}, "most": {"r²SCAN": 25.9, "LAK": 26.3, "HSE06": 26.4, "semicore r²SCAN": 26.7}}, "the mean size of ⁷¹Ga's C_Q over a cell's atoms, in MHz": {"values": 7, "mean": {"r²SCAN": 15.2, "LAK": 15.2, "HSE06": 15.8, "semicore r²SCAN": 16.6}, "standard_deviation": {"r²SCAN": 1.0, "LAK": 1.0, "HSE06": 1.0, "semicore r²SCAN": 1.1}, "least": {"r²SCAN": 14.0, "LAK": 14.0, "HSE06": 14.6, "semicore r²SCAN": 15.4}, "most": {"r²SCAN": 16.8, "LAK": 16.9, "HSE06": 17.5, "semicore r²SCAN": 18.5}}}